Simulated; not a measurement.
{"formula": "ZrTi2Cu", "space_group": "P4/mmm", "property": "relaxed structure and formation energy", "method": {"name": "r²SCAN", "program": "dft", "known_error": "On alloys and other crystals with few anions or none in our tests, it missed measured formation enthalpies by 0.05 eV per atom and volumes by 1.5% on average. Its competing phases and elements may have used any of our builds. Put on one zero, their energies agreed within 0.13 meV per atom in nine of ten, but about one magnetic run in fifty ended in another state."}, "notes": ["A learned potential took the relaxation's first steps, and DFT finished it. No distortion of lower symmetry was looked for, except any that an order of spins or orbitals brings, so the crystal may be unstable against one.", "The hull is built from a list of measured and predicted phases of these elements, in the same method. Most of those were relaxed by a learned potential and then loosely by DFT, which in a few left the potential's cell as it was.", "In our tests the cohesive energies of 22 transition metals missed by 0.4 eV per atom on average, and a compound carries its elements' errors in proportion.", "The states at the Fermi level are averaged over about 0.1 eV.", "The formation energy is relative to ω-Zr (lower in r²SCAN than its usual form), ω-Ti (lower in r²SCAN than its usual form) and fcc Cu.", "Our list of phases has no other structure of this formula, so none was compared."], "structure": {"cell": {"a": 3.034, "c": 7.468}, "sites": [["Zr", "1a", 0, 0, 0], ["Ti", "2h", 0.5, 0.5, 0.2852], ["Cu", "1b", 0, 0, 0.5]], "relaxed_in": "r²SCAN", "before_relaxation": {"source": "a calculated one from the Alexandria database", "space_group": "P4/mmm", "cell": {"a": 3.039, "c": 7.527}, "sites": [["Zr", "1a", 0, 0, 0], ["Ti", "2h", 0.5, 0.5, 0.2822], ["Cu", "1b", 0, 0, 0.5]]}}, "values": {"formation_energy_eV_per_atom": -0.003, "energy_above_hull_meV_per_atom": 89, "cohesive_energy_eV_per_atom": 4.74, "band_gap_eV": 0.0, "states_at_fermi_level_per_eV_per_atom": 0.85, "unenhanced_sommerfeld_coefficient_mJ_per_K2_per_mol_of_atoms": 2.0, "density_g_per_cm3": 6.05, "volume_Å3_per_atom": 17.18, "magnetic_order": "none", "dimensions_of_bonding": 3, "is_polar": false, "nearest_neighbours_Å": {"Ti–Cu": 2.68, "Zr–Ti": 3.02}, "neighbours": {"Zr": "8 Ti at 3.02 Å and 4 Zr at 3.03 Å [cuboctahedron]", "Ti": "4 Cu at 2.68 Å, 4 Zr at 3.02 Å and 5 Ti (4 at 3.03 and 1 at 3.21 Å)", "Cu": "8 Ti at 2.68 Å and 4 Cu at 3.03 Å [distorted cuboctahedron]"}, "shortest_distances_of_other_pairs_Å": {"Zr–Cu": 3.73}, "lowest_mixture_of_other_formulas": [{"formula": "Ti2Cu", "space_group": "I4/mmm", "share_of_atoms": 0.375, "formation_energy_eV_per_atom": -0.117, "structure_is_from": "the Materials Project"}, {"formula": "Zr2Cu", "space_group": "I4/mmm", "share_of_atoms": 0.375, "formation_energy_eV_per_atom": -0.128, "structure_is_from": "the Materials Project"}, {"formula": "Ti", "share_of_atoms": 0.25}], "energy_above_that_mixture_meV_per_atom": 89}, "notes_on_the_results": {"notes": ["No lower state came from starting with parallel or opposed spins. The first, coarse run had moments, which died in the relaxation."]}, "run_times": {"relaxation_and_ground_state": ["The learned potential PET-MAD, first guess at the structure, which DFT may not use (4 atoms): 13 s on 4 vCPUs (AMD EPYC).", "r²SCAN single point, 17 runs: from 5 s (4 atoms, 512 k-points, light settings) to 18 s (8 atoms, 216 k-points, spin-polarised, light settings) on 4 vCPUs, summing to 2.9 min.", "r²SCAN relaxation, 2 runs (4 atoms, 576 k-points, spin-polarised, 6 steps): 19 to 20 s each on 4 vCPUs.", "r²SCAN relaxation (4 atoms, 2,904 k-points, 5 steps): 7 s on 16 vCPUs (AMD EPYC).", "r²SCAN single point with band energies (4 atoms, 648 k-points, bands at 286 k-points): 8 s on 4 vCPUs (AMD EPYC).", "Together these used 17 vCPU-minutes."]}}